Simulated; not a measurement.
{"formula": "I", "space_group": "Cmce", "property": "relaxed structure and ground state", "method": {"name": "PBEsol", "program": "VASP 6.6.1", "in_general": "The crystal is relaxed with density functional theory in VASP, a plane-wave PAW code, using PBEsol, a GGA functional, with spin. DFT starts from a learned potential's guess (PET-MAD or PET-OMat) where that lies near the starting structure, and from the starting structure too where the guess goes far. A few collinear magnetic orders are tried wherever a moment survives, and the relaxation keeps the starting symmetry unless such an order lowers it. All this is at 0 K, for perfectly ordered crystals, without zero-point energy, spin–orbit coupling, a Hubbard U or long-range dispersion forces. VASP gives the energies, forces and stresses, and our own optimiser moves the atoms and the cell, with the stress corrected for the finite cutoff.", "caveats": ["Spin–orbit coupling, which is left out, may narrow this gap. In our tests on 207 iodides, pooled over methods from PBE and r²SCAN to hybrids and G₀W₀, it took 0.2 eV off the gap in the median, and up to 0.5."]}, "structure": {"cell": {"a": 7.512, "b": 4.396, "c": 9.626}, "sites": [["I", "8f", 0, 0.1729, 0.1227]], "relaxed_in": "PBEsol", "starting_structure": "a measured one from the Crystallography Open Database", "before_relaxation": {"space_group": "Cmce", "cell": {"a": 7.255, "b": 4.795, "c": 9.78}, "sites": [["I", "8f", 0, 0.15, 0.117]]}}, "values": {"volume_Å3_per_atom": 39.74, "density_g_per_cm3": 5.3, "formation_energy_eV_per_atom": 0.0, "band_gap_eV": 0.81, "least_direct_gap_eV": 1.06, "magnetic_order": "none"}, "measured": ["Measured at an unlisted temperature: a = 7.255 Å, b = 4.795 Å and c = 9.780 Å (Harris et al., Journal of the American Chemical Society, 1928; COD 1010091). Cells that old were often given in kX units, and so may be 0.2% too short. The relaxed volume is 6.6% smaller. In the measured cell, the relaxed fractional coordinates put every atom within 0.13 Å of its measured place."], "notes_on_the_results": {"notes": ["Relaxed I: space group Cmce, 4 atoms in the primitive cell, 39.74 Å³ per atom, 5.30 g/cm³", "Neighbours: I has 3 I (1 at 2.81 and 2 at 3.29 Å).", "The strongest bonds, judged by their lengths, form layers, and the shortest contact between those is I–I at 4.35 Å.", "Formation energy: 0.000 eV per atom, from solid I₂ (space group Cmce).", "Magnetism: no moments survive from a start with parallel spins.", "Band gap (PBEsol): 0.81 eV, indirect, from Γ to a point near k = (0.99, 0.13, 0.02). The least direct gap is 1.06 eV, at a point near k = (0.02, 0.1, 0.03). Spin–orbit coupling, which is left out, may narrow this gap. In our tests on 207 iodides, pooled over methods from PBE and r²SCAN to hybrids and G₀W₀, it took 0.2 eV off the gap in the median, and up to 0.5. Here k is in the reciprocal axes of the conventional cell."]}, "run_times": {"this_calculation": ["VASP, PBEsol single point (4 atoms, 32 k-points, spin-polarised, light settings): 10 s on 16 vCPUs (AMD EPYC).", "The learned potential PET-OMat, finite-difference Hessian to precondition DFT's relaxation, 3 runs (4 atoms): 7 to 10 s each on 4 vCPUs (AMD EPYC), summing to 25 s.", "VASP, PBEsol relaxation, 3 runs (4 atoms): from 31 s (32 k-points, 5 steps) to 58 s (147 k-points, 4 steps) on 16 vCPUs, summing to 2.1 min.", "VASP, PBEsol single point with band energies (4 atoms, 144 k-points, bands at 378 k-points): 62 s on 16 vCPUs (AMD EPYC).", "Together these used 55 vCPU-minutes."]}}